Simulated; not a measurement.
{"formula": "BaYCuTe3", "space_group": "Cmcm", "property": "point defect", "of": {"defect": "K on Ba's site"}, "method": {"name": "HSE06 supercell at one k-point, with the atoms held where r²SCAN+rVV10 left them after a search in PBEsol, and corrected for its size", "program": "VASP 6.6.1, with our DFT code for the band gap and the permittivities, and pydefect 0.10.1 for the correction"}, "notes": ["Charges from +1 to −1 were calculated, in a supercell of 48 atoms whose images lie 9.9 Å apart. There, at one mean-value k-point, away from Γ, VASP relaxed eight defect structures with PBEsol, and then, with r²SCAN+rVV10, the best at each charge that the defect held. A relaxation stops, often at its first step in the second functional, once it is predicted to gain under 4 meV more in the first or 8 meV in the second, and that gain is counted. One that runs out of steps may have up to 50 meV left. The size correction (after Kumagai and Oba) uses a static permittivity of 13.5 to 17.6 by axis.", "Only the nearest neighbours are listed, so longer bonds may be left out.", "A shallow level's depth isn't the hybrid's own, since the model takes its mass and permittivity from the study in r²SCAN.", "The remaining notes are on the crystal's structure and ground state.", "r²SCAN+rVV10 puts Cu's and Ag's filled d levels too high, so such a compound's gap is typically 0.6 to 1.1 eV too narrow, and can close.", "With spin–orbit coupling a gap in r²SCAN+rVV10 is usually too narrow, so it needn't be nearer the real one than the gap without."], "caution": "Some of these results are doubtful; see the notes after them.", "values": {"host_band_gap_eV": 1.16, "stable_charges": [0, -1], "transition_levels": [{"charges": "0/-1", "above_valence_band_eV": 0.02, "below_conduction_band_eV": 1.14, "kind": "shallow acceptor"}]}, "structure": {"cell": {"a": 4.41, "b": 14.79, "c": 11.355}, "sites": [["Ba", "4c", 0, 0.2507, 0.25], ["Y", "4a", 0, 0, 0], ["Cu", "4c", 0, 0.5334, 0.25], ["Te", "4c", 0, 0.9306, 0.25], ["Te", "8f", 0, 0.3625, 0.5613]], "relaxed_in": "r²SCAN+rVV10", "starting_structure": "a measured one from the Crystallography Open Database"}, "ground_state": {"method": "r²SCAN+rVV10", "program": "our DFT code", "energy_above_hull_meV_per_atom": 0, "magnetic_order": "none"}, "notes_on_the_results": {"notes": ["VASP then ran HSE06 on two of the defect's structures and on the perfect cell, with the atoms held. Those are the states that were stable in r²SCAN or might become so, and the hybrid hasn't tested any other charge. The valence-band top is the perfect cell's highest level, moved by r²SCAN's step from its k-point to the true top, and the gap of 1.2 eV is HSE06's by our DFT code. These values leave out spin–orbit coupling, which narrows the ground state's gap by 0.19 eV.", "As the Fermi level rises through the gap, the defect's charge goes from 0 to −1. (0/−1) is shallow: no deeper state of its hole was found, and a hydrogen-like model with a calculated band mass of 0.41 free-electron masses binds it by roughly 0.023 eV. No positive state was found to be stable in the gap.", "Counting from the valence-band top, the study from r²SCAN+rVV10's energies, in the same gap, has (0/−1) shallow, about 0.023 eV from the valence-band top by a hydrogen-like model.", "At a charge of −1, it has 8 Te at 3.45 to 3.94 Å and 3 Cu at 3.89 to 4.26 Å, where Ba had 8 Te at 3.46 to 3.90 Å and 3 Cu at 3.90 to 4.18 Å.", "In HSE06 some of the charge is in a band at a charge of 0, so that state is left out.", "These further numbers aren't settled. A state at a charge of 0 isn't counted, since some of the charge is in a band. If it is counted, then by HSE06's own states, at 0 and −1, (0/−1) lies 0.04 eV inside the valence band. The energy of so spread a hole depends on the cell. At its one k-point, the perfect crystal's highest filled level lies 0.28 eV below the valence-band top, and the hole gains up to 0.09 eV by exchange with itself."], "on_the_method": {"known_error": "Only two deep acceptors' levels were checked, which were 0.06 and 0.13 eV deeper than measured."}}, "run_times": {"this_property": ["Our DFT code, r²SCAN single point, 2 runs (12 atoms): 10 s (24 k-points) and 18 s (120 k-points) on 4 vCPUs (AMD EPYC).", "Our DFT code, r²SCAN single point with band energies (12 atoms, 80 k-points, bands at 82 k-points): 15 s on 16 vCPUs (AMD EPYC).", "Our DFT code, r²SCAN single point with band energies (12 atoms, 80 k-points, bands at 17 k-points): 11 s on 4 vCPUs (AMD EPYC).", "Our DFT code, HSE06 single point with band energies (12 atoms, 48 k-points, bands at 1 k-point): 3.0 min on 16 vCPUs (AMD EPYC).", "Our DFT code, HSE06 single point (12 atoms, 48 k-points): 2.6 min on 16 vCPUs (AMD EPYC).", "Our DFT code, r²SCAN single point with band energies (12 atoms, 81 k-points, bands at 4 k-points): 20 s on 4 vCPUs (AMD EPYC).", "Our DFT code, r²SCAN DFPT Γ-point phonons, permittivity and Born charges with their ground state (12 atoms, 80 k-points, 605-point k-mesh for the density and further k-points of its own for the field's response): 2.7 min on 16 vCPUs (AMD EPYC).", "pydefect, finite-size charge corrections, 8 runs: 2 to 4 s each on 4 vCPUs (AMD EPYC), summing to 24 s.", "Its runs, timed or not, include those on the perfect crystal, and the semilocal search for the defect's structures."]}}